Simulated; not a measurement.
{"formula": "ZnF2", "space_group": "P4_2/mnm", "property": "band gap", "method": {"name": "HSE06, without phonons or spin–orbit coupling, but for the values that name the coupling", "program": "dft"}, "structure": {"cell": {"a": 4.703, "c": 3.127}, "sites": [["Zn", "2a", 0, 0, 0], ["F", "4f", 0.3032, 0.3032, 0]], "relaxed_in": "r²SCAN", "starting_structure": "a calculated one from the Open Quantum Materials Database"}, "values": {"band_gap_eV": 6.16, "gap_type": "indirect, but nearly direct", "valence_top_at": "R", "conduction_bottom_at": "Γ", "least_direct_gap_eV": 6.18, "least_direct_gap_at": "Γ", "band_gap_with_spin_orbit_eV": 6.15}, "measured": ["Measured: band gap 7.0 eV."], "ground_state": {"method": "r²SCAN", "program": "dft", "energy_above_hull_meV_per_atom": 0, "band_gap_eV": 4.28, "magnetic_order": "none"}, "notes_on_the_results": {"notes": ["The gap with spin–orbit coupling is HSE06's, less the 0.01 eV that the coupling takes from the gap in r²SCAN on this structure.", "The remaining notes are on the crystal's structure and ground state.", "The crystal's relaxation began in space group Pnnm with 6 atoms in the primitive cell, and ended within 0.03 Å of the higher symmetry of space group P4_2/mnm."], "on_the_method": {"known_error": "In our tests on 19 halides to which it gave over 6 eV, HSE06 was 2 eV narrower than the measured gap on average."}}, "run_times": {"this_property": ["HSE06 single point with band energies (6 atoms, 64 k-points, bands at 2 k-points): 8 s on 16 vCPUs (AMD EPYC).", "r²SCAN+SOC single point with band energies (6 atoms, 128 k-points, with a search for the band edges over many further k-points): 5 s on 16 vCPUs (AMD EPYC).", "Together these used 3.5 vCPU-minutes.", "Of these, the runs added for a study of the band edges with spin–orbit coupling (methods run: r²SCAN+SOC) used 80 vCPU-seconds.", "A calculation may also rest on runs that weren't added for it."]}}